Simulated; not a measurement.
{"formula": "K3PaBr6", "space_group": "P2_1/c", "property": "magnetic ground state among collinear orders", "method": {"name": "r²SCAN+rVV10", "program": "dft", "known_error": "On compounds of Ce, Yb and the actinides in our tests, it told rightly whether a magnet has a net moment or is an antiferromagnet in 29 of 41, and gave moments to 30 of 43 that have no magnetic order."}, "notes": ["The moments are spins alone, and a site's is that within a sphere whose radius is about 0.4 of its atom's shortest bond.", "The values with spin–orbit coupling rest on a further run, with no atom moved and the spins started along c. All the others leave it out.", "Few compounds of Pa have been made, so a missing competing phase is likelier than usual.", "A partly filled 5f shell has several states in r²SCAN, and a calculation can end in one that is up to 0.1 eV per atom above the lowest, with another gap and another ranking of the magnetic orders.", "The moments on protactinium are the spins alone, without the orbital moment, which opposes the spin and is usually as large or larger. The real moments on protactinium, and their order, may be quite different, or they may vanish.", "r²SCAN puts the filled 5f levels of protactinium too high and the empty ones too low, so the real gap may be much wider than r²SCAN's, as it was by 1.5 to 2 eV in our tests of three dioxides.", "With spin–orbit coupling a gap in r²SCAN+rVV10 is usually too narrow, so it needn't be nearer the real one than the gap without."], "caution": "Some of these results are doubtful; see the notes after them.", "structure": {"cell": {"a": 7.628, "b": 8.483, "c": 13.213, "beta": 122.35}, "sites": [["K", "2a", 0, 0, 0], ["K", "4e", 0.2011, 0.0952, 0.7416], ["Pa", "2d", 0.5, 0, 0.5], ["Br", "4e", 0.1245, 0.174, 0.439], ["Br", "4e", 0.2622, 0.7042, 0.4203], ["Br", "4e", 0.4098, 0.0617, 0.2586]], "relaxed_in": "r²SCAN+rVV10", "starting_structure": "a calculated one from the Alexandria database"}, "values": {"magnetic_order": "ferromagnetic", "kind_of_order_is_decided_in_this_method": false, "net_moment_μB_per_formula_unit": 2.0, "magnetisation_T": 0.065, "site_moments_μB": {"Pa": 1.77}, "with_spin_orbit": {"sizes_of_spin_moments_μB": {"Pa": 1.68}, "net_spin_moment_μB_per_formula_unit": 1.92}, "without_it_on_the_same_k_points": {"sizes_of_spin_moments_μB": {"Pa": 1.77}, "net_spin_moment_μB_per_formula_unit": 2.0}, "list_of_orders": [{"order": "parallel spins", "energy_meV_per_magnetic_atom": 0}, {"order": "spins opposed in all of the Pa–Pa pairs at 7.63 Å and none at 7.85 Å", "energy_meV_per_magnetic_atom": 0.1}, {"order": "spins opposed in all of the Pa–Pa pairs at 7.63 Å and all at 7.85 Å", "energy_meV_per_magnetic_atom": 0.2}, {"order": "spins opposed in all of the Pa–Pa pairs at 7.63 Å and half at 7.85 Å", "energy_meV_per_magnetic_atom": 0.2}]}, "ground_state": {"method": "r²SCAN+rVV10", "program": "dft", "energy_above_hull_meV_per_atom": 54}, "notes_on_the_results": {"notes": ["By their coarse meshes of k-points, the list's energies can be several meV off.", "The magnetic order is undecided, since the lowest states are too close to rank with confidence. One of them has opposed spins and no net moment, and the values are for another. The spins lie 7.6 Å or more apart and hardly couple, so they would be paramagnetic at all but the lowest temperatures.", "This is the lowest state found from seven collinear starts. The list's distances and energies, per Pa, are from rougher runs with fewer k-points, on the structure relaxed from parallel spins. The list leaves out further states, from +0.3 up."]}}